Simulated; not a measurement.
{"formula": "Ag2SO4", "space_group": "I-42m", "property": "spin–orbit splittings at the band edges", "method": {"name": "r²SCAN with spin–orbit coupling", "program": "dft", "known_error": "In our tests on 11 semiconductors with no atom heavier than tellurium, r²SCAN's split-off energies were typically 5% under the measured ones (in Carrier and Wei, arXiv:cond-mat/0403409), while its gaps are usually too narrow, and its spin splittings have had only one test against measurement (Sakano et al., arXiv:1205.3005)."}, "notes": ["The bands, and so the gap, were made self-consistent with spin–orbit coupling, with no atom moved.", "Coordinates of k are in the reciprocal axes of the conventional cell.", "The remaining notes are on the crystal's structure and ground state.", "r²SCAN puts Cu's and Ag's filled d levels too high, so such a compound's gap is typically 0.8 to 1.5 eV too narrow, and can close."], "caution": "The crystal's structure or ground state is in some doubt; see the notes after the results.", "structure": {"cell": {"a": 5.953, "c": 5.959}, "sites": [["Ag", "4d", 0, 0.5, 0.25], ["S", "2a", 0, 0, 0], ["O", "8i", 0.1459, 0.1459, 0.141]], "relaxed_in": "r²SCAN", "starting_structure": "a calculated one from the Alexandria database"}, "values": {"r²SCAN_gap_without_the_coupling_eV": 1.34, "r²SCAN_gap_with_the_coupling_eV": 1.32, "valence_top_at": "zone-boundary point k = (0, 0, 1)", "conduction_bottom_at": "Γ", "valence_spin_splitting_meV": 0, "valence_spin_splitting_coefficient_α_eV_Å": "under 0.05", "conduction_spin_splitting_meV": 0, "conduction_spin_splitting_coefficient_α_eV_Å": "under 0.05"}, "measured": ["Measured on Ag2SO4 (orthorhombic, Fddd): band gap 3.86 eV (powder, 300 K, UV-vis-NIR diffuse reflectance).", "Measured on Ag2SO4 (Fddd): optical gap 3.86 eV (at room temperature, by diffuse reflectance, on a polycrystalline sample)."], "ground_state": {"method": "r²SCAN", "program": "dft", "energy_above_hull_meV_per_atom": 26, "magnetic_order": "none"}, "notes_on_the_results": {"notes": ["Without the coupling, neither edge is a threefold level that lies clear of the other bands, so no split-off energy is given.", "Spins at the valence edge: the band's two branches lie within 1 meV of each other. Near the zone-boundary point k = (0, 0, 1) they have no splitting that is linear in k, or one with a coefficient under 0.05 eV Å. The fit gives about 0.024, which is too small to be resolved here.", "Spins at the conduction edge: the band's two branches lie within 1 meV of each other. Near Γ they have no splitting that is linear in k, or one with a coefficient under 0.05 eV Å. The fit gives about 0.011, which is too small to be resolved here.", "The remaining notes are on the crystal's structure and ground state.", "The crystal lies 26 meV per atom above another structure of this formula, one from the Materials Project in space group Fddd."]}, "run_times": {"this_property": ["r²SCAN+SOC single point with band energies (7 atoms, 5×5×5 k-mesh, with a search for the band edges over many further k-points): 9 s on 16 vCPUs (AMD EPYC)."]}}